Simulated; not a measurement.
{"fragment": "HCO", "formula": "CHO", "face": "CsCl-type RuSi(110)", "about": "Part of a network of reactions for the thermal atomic layer deposition of RuSi on itself. The slab was cut from the crystal at rev-vdW-DF2's lattice (a = 2.931 Å), and is 6.3 Å thick, with its lowest 50% of atoms held and Ru and Si outermost. In rev-vdW-DF2 it had the lowest surface energy of 8 endings of 5 low-index faces that aren't polar, each in its smallest cell, at chemical potentials midway between those of the film's equilibria with its two neighbouring solids. In rev-vdW-DF2's tests of this slab with Cl, CO and an adatom, a finer k-mesh than the energies' moved an energy of adsorption by up to 0.03 eV (1.5%), a wider cell (where the site was the same) by 0.02 eV (1.1%), and more held layers by 0.04 eV (2.2%), where the percentages are of those energies' mean size. The film is taken to be this form of the crystal, though it may grow in another, or be amorphous.", "method": "Plane-wave PAW DFT. rev-vdW-DF2 made the structures and vibrations, from starts that learned potentials proposed, and r²SCAN+rVV10, optB88-vdW and RPBE are single points on those structures. optB88-vdW is close kin to rev-vdW-DF2, so their agreement shows little, and RPBE has no dispersion, so it binds large fragments too weakly. A star marks what is adsorbed. Each fragment is alone in its cell on a clean face, where a film that grows is crowded and rough. Energies are electronic, with no zero-point energy unless they say so. The slab is Ru32Si32, with its lowest 32 atoms held, in a cell of 0.97 nm² by 22.5 Å, with a dipole correction. Its k-mesh is 2×2 shifted for structures and 3×3 for energies, which are extrapolated from a Gaussian smearing of 0.2 eV. Each energy had a search for lower electronic states. rev-vdW-DF2's also tested for a magnet, and the other methods have spin only where it found one. Free molecules and solids were relaxed in rev-vdW-DF2 too, in cells and meshes of their own, and each method has one cutoff for them and the slab. Atoms count as bonded within 1.22 times the sum of their covalent radii plus 0.1 Å, and hollows of different stacking aren't told apart. Wavenumbers are with the slab held still, so by the reduced mass the stretch of a bond to one of its atoms is too low, by up to about half where that atom is much the lighter.", "search": "The learned potential PET-MAD relaxed 40 starts, which were made by docking it at random sites. It then tried 16 changes to the lowest. Another learned potential relaxed 96 more starts. DFT relaxed 5 of the proposed structures.", "known_errors": ["Against 9 binding energies of H, O and small molecules on Ru, Rh and Ir, derived from measurements, the mean absolute error was 0.33 eV (29% of the mean size) in rev-vdW-DF2, 0.49 (43%) in r²SCAN+rVV10, 0.33 (29%) in optB88-vdW and 0.29 (25%) in RPBE. In rev-vdW-DF2, all of them were too strong. RPBE's error is mostly that of NH₃ and two alkanes, which it binds too weakly or not at all. In rev-vdW-DF2, 7 differences between them of over 0.2 eV (0.61 on average) were 25% off, and 100% had the right sign. So rev-vdW-DF2 missed our pass mark (0.2 eV and 25%, with differences under 50% off and 85% right in sign). Trends between faces are barely tested. No measured case had a halogen, a precursor or a large ligand, or was on Mo or a compound.", "A random 75 early fragments were searched again, about three times as hard and from another seed. In rev-vdW-DF2 that found a state over 0.1 eV lower (3% of a mean formation energy) in 6 of them, by at most 0.8 eV. The larger ones among them had had about 50 to 65 starts on PET-MAD, where later ones have 112."], "first_starts_that_became_something_else_on_PET-MAD": {"CO* + H*": 3}, "formation_energy_eV": {"reaction": "CH4(g) + H2O(g) → HCO* + 2.5 H2(g)", "rev-vdW-DF2": 1.7, "r²SCAN+rVV10": 1.94, "optB88-vdW": 1.65, "RPBE": 2.31, "range": "0.66 eV, 35% of their mean size (0.29 eV without RPBE)", "signs": "agree"}, "in_rev-vdW-DF2": {"bonded": "C to 1 Ru; O to 1 Ru", "bonds_to_the_slab_Å": {"C1–Ru(s)": [2.01], "O3–Ru(s)": [2.23]}, "own_bonds_Å": {"C1–H2": 1.11, "C1–O3": 1.25}, "bader_charge_e": -0.36, "bader_charges_e": {"C1": 0.64, "H2": 0.07, "O3": -1.07}, "work_function_eV": {"clean": 5.14, "with_it": 4.98}, "d_band_centre_of_the_bonded_atoms_when_clean_eV": -1.33, "largest_move_of_a_slab_atom_Å": 0.18, "wavenumbers_cm-1": "118 207 259 353 529 753 1201 1417 2844", "poses_and_their_eV_above_it_on_the_structures_mesh": [["C to 1 Ru; O to 1 Ru", 0.0], ["C to 1 Ru; O to 1 Si", 0.1], ["C to 1 Ru and 1 Si; O to 1 Ru and 1 Si", 0.64]], "structure_Å": "C1 0.00 0.00 1.86; H2 0.36 0.50 2.78; O3 -0.72 -1.02 2.02; Ru(s) 0.47 0.66 0.01; Ru(s) -1.17 -1.66 -0.06"}, "run_times": ["a search for a fragment's poses with the learned potential PET-MAD (67 atoms): 181 s on 16 vCPUs (AMD EPYC).", "relaxations with a learned potential, and not DFT (67 atoms): 4 s on one shared H100.", "rev-vdW-DF2 relaxation of a slab, 6 runs (64 to 67 atoms): 22 to 82 s each on 16 vCPUs (AMD EPYC).", "rev-vdW-DF2 single point on a slab, with a search for lower electronic states, 3 runs (64 to 67 atoms): 13 to 253 s each on 16 vCPUs (AMD EPYC).", "r²SCAN+rVV10 single point on a slab, with a search for lower electronic states, 2 runs (64 to 67 atoms): 57 to 123 s each on 16 vCPUs (AMD EPYC).", "optB88-vdW single point on a slab, with a search for lower electronic states, 2 runs (64 to 67 atoms): 25 to 41 s each on 16 vCPUs (AMD EPYC).", "RPBE single point on a slab, with a search for lower electronic states, 2 runs (64 to 67 atoms): 15 to 42 s each on 16 vCPUs (AMD EPYC).", "rev-vdW-DF2 force constants of an adsorbate by finite differences in the DFT code (67 atoms): 218 s on 16 vCPUs (AMD EPYC)."]}